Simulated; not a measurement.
{"material": "amorphous Si₀.₆Al₀.₄O₀.₇₂N₀.₇₂ on GaAs", "family": "amorphous insulators on silicon, germanium and other cubic channels", "design": {"channel": "GaAs", "host": "Si", "guest": "Al", "share": 0.4, "nitrogen": 0.5}, "what": "one periodic stack of amorphous Si₀.₆Al₀.₄O₀.₇₂N₀.₇₂ and GaAs(001), with two interfaces", "formula": "Al27Ga48As40N53O53Si40", "method": "A stack is periodic, with two abrupt interfaces on GaAs(001), and has no native oxide, interlayer, hydrogen or fixed charge. Both of the channel's faces end in Ga. The insulator has just enough extra anions to take the electrons of the faces' cut bonds. The insulator was melted and quenched between the faces by the learned potential PET-MAD, with every mass set to 25 u, under restraints that keep the channel whole, its back bonds free of anions, the anions apart and the film unpolarised. Then r²SCAN relaxed it for up to about eight steps at one k-point, with the channel's inner planes held, and lined up the two sides by the potentials at their atoms. The insulator's edges are medians over 6 cells of the glass alone, which PET-MAD quenched and r²SCAN relaxed. They are from PBE0 with 1/ε∞ of exact exchange, in one snapshot of PET-MAD's zero-point and 300 K vibrations. The channel's edges are HSE06's at r²SCAN's lattice, with the valence edge raised as spin–orbit coupling raises r²SCAN's. The code is our DFT code, but for the channel's lattice and spin–orbit shift and the glass's ε∞, which are VASP's.", "check_against_measurements": {"summary": "This method failed its check, against internal photoemission from one group on 12 channels and photoemission from seven groups on silicon. Between channels, a change in the insulator's conduction edge over the channel's valence edge was 0.68 eV off (root mean square), where 0.5 was allowed and predicting no change gives 0.70. A change of insulator was 0.69 eV off for electrons, against 0.64, and 0.87 for holes, against 0.92. Without silica, both were about twice as far off as predicting no change. Against internal photoemission, the conduction edges of insulators other than silica lay 0.5 eV too low on silicon, on average, and 0.5 eV too high on germanium. Barriers for holes were 0.7 eV too high on average, and Al₂O₃'s and HfO₂'s on silicon 0.9 to 2.3 eV too high. Nine of the alloy channels weren't compared, SiGe among them. The channel's gap, which the barrier for electrons subtracts, is unchecked, as are the density, the permittivity and the bonds.", "properties": {}}, "caveats": ["The potential feels no long-range field, and it sets where the ions near the interface end up, and so the interface's dipole. Melting eight pairs again in r²SCAN moved their mean barriers by up to 0.7 eV, and the standard errors leave that out.", "A stack has a gap if r²SCAN gives it over 0.3 eV at its one k-point. The others are averaged in, and the mean is unsound if they are the majority.", "By our own rule, a cell is partly crystallised if its cations' strongest Bragg peak is over half a perfect crystal's. Glassy ones have 0.15 to 0.4 of it, and some lie between.", "The hybrid's gaps of these glasses can miss those of real films by about 2 eV either way. Silica's is 9.9 eV against a measured 8.9 (Afanas'ev and Stesmans, 2000)."], "this_stack": {"electron_barrier_ev": 2.37, "hole_barrier_ev": 2.235, "r2scan_gap_at_one_k_point_ev": 0.189}, "mean_of_all_stacks": {"electron_barrier_ev": 2.521, "hole_barrier_ev": 2.083, "percent_with_a_gap": 80.0}, "partly_crystallised": false, "strongest_bragg_peak_of_the_cations": 0.187, "mean_atom_of_the_channel_faces": {"bonds_to_insulator_anions": 1.75, "bonds_to_insulator_cations": 0.25, "bonds_along_the_face": 0.0, "share_with_under_four_bonds": 0.25}, "largest_force_left_ev_angstrom": 0.094, "quench_ps": 13.8, "structure_from_learned_potential": {"lattice_angstrom": [[11.336, 0.0, 0.0], [0.0, 11.336, 0.0], [0.0, 0.0, 33.045]], "sites_fractional": [["Ga", 0.0553, 0.0075, 0.4277], ["Ga", 0.2145, 0.2518, 0.4285], ["Ga", 0.0173, 0.544, 0.4464], ["Ga", 0.2543, 0.741, 0.42], ["Ga", 0.5237, 0.0235, 0.4335], ["Ga", 0.7273, 0.2017, 0.4267], ["Ga", 0.5107, 0.524, 0.422], ["Ga", 0.7239, 0.7383, 0.4326], ["As", 0.1096, 0.3943, 0.388], ["As", 0.3811, 0.1422, 0.3901], ["As", 0.1412, 0.8775, 0.3784], ["As", 0.3763, 0.6213, 0.3765], ["As", 0.6316, 0.3696, 0.3891], ["As", 0.8886, 0.1153, 0.3885], ["As", 0.6224, 0.8797, 0.3865], ["As", 0.8769, 0.6303, 0.3934], ["Ga", 0.9996, 0.2543, 0.345], ["Ga", 0.2647, 0.0122, 0.3428], ["Ga", 0.9986, 0.7504, 0.3448], ["Ga", 0.2435, 0.4938, 0.3416], ["Ga", 0.5015, 0.2541, 0.3438], ["Ga", 0.7522, 0.9997, 0.3444], ["Ga", 0.5035, 0.7572, 0.3416], ["Ga", 0.7587, 0.5004, 0.3468], ["As", 0.125, 0.125, 0.3002], ["As", 0.375, 0.375, 0.3002], ["As", 0.125, 0.625, 0.3002], ["As", 0.375, 0.875, 0.3002], ["As", 0.625, 0.125, 0.3002], ["As", 0.875, 0.375, 0.3002], ["As", 0.625, 0.625, 0.3002], ["As", 0.875, 0.875, 0.3002], ["Ga", 0.0, 0.0, 0.2573], ["Ga", 0.25, 0.25, 0.2573], ["Ga", 0.0, 0.5, 0.2573], ["Ga", 0.25, 0.75, 0.2573], ["Ga", 0.5, 0.0, 0.2573], ["Ga", 0.75, 0.25, 0.2573], ["Ga", 0.5, 0.5, 0.2573], ["Ga", 0.75, 0.75, 0.2573], ["As", 0.125, 0.375, 0.2144], ["As", 0.375, 0.125, 0.2144], ["As", 0.125, 0.875, 0.2144], ["As", 0.375, 0.625, 0.2144], ["As", 0.625, 0.375, 0.2144], ["As", 0.875, 0.125, 0.2144], ["As", 0.625, 0.875, 0.2144], ["As", 0.875, 0.625, 0.2144], ["Ga", 0.0, 0.25, 0.1715], ["Ga", 0.25, 0.0, 0.1715], ["Ga", 0.0, 0.75, 0.1715], ["Ga", 0.25, 0.5, 0.1715], ["Ga", 0.5, 0.25, 0.1715], ["Ga", 0.75, 0.0, 0.1715], ["Ga", 0.5, 0.75, 0.1715], ["Ga", 0.75, 0.5, 0.1715], ["As", 0.125, 0.125, 0.1286], ["As", 0.375, 0.375, 0.1286], ["As", 0.125, 0.625, 0.1286], ["As", 0.375, 0.875, 0.1286], ["As", 0.625, 0.125, 0.1286], ["As", 0.875, 0.375, 0.1286], ["As", 0.625, 0.625, 0.1286], ["As", 0.875, 0.875, 0.1286], ["Ga", 0.0023, 0.9992, 0.088], ["Ga", 0.2564, 0.2459, 0.0856], ["Ga", 0.9922, 0.5131, 0.0856], ["Ga", 0.2524, 0.7436, 0.088], ["Ga", 0.5027, 0.0059, 0.0821], ["Ga", 0.7413, 0.2611, 0.0871], ["Ga", 0.4998, 0.5015, 0.0819], ["Ga", 0.7478, 0.7502, 0.0844], ["As", 0.1386, 0.3924, 0.0479], ["As", 0.3869, 0.1403, 0.0363], ["As", 0.1302, 0.8729, 0.047], ["As", 0.3664, 0.6304, 0.0414], ["As", 0.626, 0.3688, 0.0365], ["As", 0.8806, 0.1403, 0.0496], ["As", 0.6358, 0.8852, 0.0375], ["As", 0.8799, 0.6435, 0.0399], ["Ga", 0.026, 0.2523, 0.0138], ["Ga", 0.2715, 0.9821, 0.0069], ["Ga", 0.0006, 0.8187, 0.9921], ["Ga", 0.2732, 0.4698, 0.9948], ["Ga", 0.4965, 0.2761, 0.9777], ["Ga", 0.7809, 0.0263, 0.0002], ["Ga", 0.486, 0.7671, 0.9996], ["Ga", 0.7638, 0.498, 0.0008], ["N", 0.2271, 0.7814, 0.8226], ["N", 0.4401, 0.7518, 0.5063], ["Si", 0.2574, 0.4899, 0.5712], ["Al", 0.6485, 0.1953, 0.6468], ["O", 0.8997, 0.8871, 0.5965], ["N", 0.4254, 0.4259, 0.975], ["Si", 0.3497, 0.8081, 0.8494], ["O", 0.3314, 0.7723, 0.5832], ["O", 0.6811, 0.0973, 0.871], ["Al", 0.4335, 0.9952, 0.7829], ["O", 0.1627, 0.5554, 0.6041], ["O", 0.1164, 0.6221, 0.8885], ["N", 0.7583, 0.0805, 0.9472], ["O", 0.9908, 0.88, 0.7398], ["N", 0.8926, 0.4858, 0.7363], ["N", 0.5605, 0.6801, 0.6185], ["O", 0.372, 0.0264, 0.9051], ["Al", 0.6801, 0.8035, 0.5203], ["N", 0.9786, 0.7804, 0.5274], ["O", 0.0091, 0.2706, 0.6687], ["Al", 0.4223, 0.3247, 0.8217], ["Al", 0.947, 0.1273, 0.5487], ["Si", 0.643, 0.6269, 0.5804], ["N", 0.3735, 0.4359, 0.7427], ["N", 0.3004, 0.0832, 0.7789], ["Al", 0.4982, 0.3909, 0.6169], ["O", 0.6285, 0.5017, 0.7626], ["N", 0.9908, 0.2638, 0.5265], ["Si", 0.3142, 0.9221, 0.9309], ["N", 0.0042, 0.4379, 0.8254], ["N", 0.0904, 0.2057, 0.9654], ["O", 0.5969, 0.7153, 0.7034], ["Si", 0.7434, 0.9715, 0.6811], ["N", 0.043, 0.5282, 0.6689], ["Si", 0.435, 0.5466, 0.8627], ["Si", 0.6126, 0.818, 0.7388], ["Si", 0.3579, 0.3747, 0.6958], ["N", 0.5765, 0.5791, 0.5353], ["N", 0.6549, 0.1018, 0.4631], ["N", 0.5479, 0.2413, 0.6084], ["Al", 0.4718, 0.5468, 0.7663], ["Al", 0.8925, 0.7813, 0.6506], ["N", 0.2497, 0.3171, 0.8055], ["Si", 0.7107, 0.0553, 0.5111], ["O", 0.2101, 0.8155, 0.7228], ["Si", 0.9015, 0.8862, 0.4945], ["N", 0.8987, 0.2231, 0.8484], ["Si", 0.9093, 0.5604, 0.6936], ["Si", 0.96, 0.9835, 0.6291], ["O", 0.7484, 0.4429, 0.8584], ["N", 0.6236, 0.0639, 0.678], ["N", 0.9787, 0.1135, 0.6031], ["Si", 0.6349, 0.4408, 0.5408], ["O", 0.3764, 0.4634, 0.5962], ["Al", 0.0076, 0.5391, 0.6139], ["N", 0.2498, 0.2706, 0.7144], ["Si", 0.3483, 0.8406, 0.474], ["N", 0.8853, 0.7056, 0.6994], ["N", 0.7419, 0.8965, 0.729], ["O", 0.0983, 0.6341, 0.7857], ["O", 0.8385, 0.7567, 0.7826], ["O", 0.3824, 0.8791, 0.9736], ["O", 0.9485, 0.7492, 0.8487], ["Si", 0.0969, 0.7799, 0.4917], ["O", 0.5376, 0.3391, 0.5361], ["N", 0.2702, 0.5867, 0.5336], ["N", 0.6632, 0.4694, 0.5941], ["O", 0.3035, 0.823, 0.8964], ["Si", 0.0266, 0.1736, 0.8686], ["N", 0.862, 0.0532, 0.6636], ["N", 0.8613, 0.0215, 0.5162], ["Al", 0.2612, 0.1112, 0.7245], ["O", 0.8135, 0.5107, 0.6573], ["O", 0.7353, 0.126, 0.7865], ["N", 0.4085, 0.975, 0.4709], ["N", 0.4144, 0.5207, 0.4686], ["O", 0.8356, 0.8841, 0.9064], ["Al", 0.8998, 0.4002, 0.5304], ["O", 0.5437, 0.6509, 0.9664], ["Al", 0.791, 0.0991, 0.8341], ["Al", 0.3718, 0.7824, 0.7074], ["O", 0.984, 0.7128, 0.9531], ["Si", 0.3151, 0.7279, 0.5376], ["Si", 0.3972, 0.1658, 0.9028], ["O", 0.2082, 0.3661, 0.4773], ["O", 0.4658, 0.836, 0.6601], ["O", 0.3696, 0.6765, 0.751], ["N", 0.0309, 0.8786, 0.6581], ["Si", 0.2475, 0.3622, 0.7568], ["Si", 0.6346, 0.073, 0.9166], ["Si", 0.867, 0.8063, 0.7377], ["Si", 0.5048, 0.0371, 0.7076], ["N", 0.3783, 0.1972, 0.8527], ["N", 0.53, 0.5092, 0.9018], ["N", 0.1466, 0.6523, 0.4588], ["Al", 0.0943, 0.7007, 0.842], ["N", 0.7528, 0.7175, 0.5621], ["Si", 0.5554, 0.2103, 0.5592], ["O", 0.1402, 0.0357, 0.7073], ["Si", 0.5074, 0.6216, 0.4903], ["Si", 0.0922, 0.9045, 0.7056], ["N", 0.4838, 0.478, 0.8203], ["N", 0.7313, 0.8481, 0.6501], ["Si", 0.876, 0.0029, 0.9278], ["N", 0.1941, 0.9783, 0.9549], ["Al", 0.1986, 0.5776, 0.6571], ["O", 0.3791, 0.076, 0.6918], ["Al", 0.0118, 0.5053, 0.7744], ["Al", 0.1073, 0.3701, 0.6906], ["Al", 0.2604, 0.5265, 0.4819], ["O", 0.4501, 0.1275, 0.5435], ["O", 0.5967, 0.9295, 0.9177], ["O", 0.1068, 0.2958, 0.887], ["O", 0.1831, 0.378, 0.5543], ["Al", 0.8698, 0.6362, 0.9345], ["O", 0.53, 0.1104, 0.7523], ["Si", 0.6054, 0.7721, 0.6564], ["N", 0.2896, 0.4897, 0.8684], ["N", 0.6048, 0.6375, 0.4509], ["O", 0.3318, 0.6127, 0.9361], ["Si", 0.8957, 0.763, 0.5694], ["O", 0.1208, 0.426, 0.7441], ["O", 0.6884, 0.1659, 0.5437], ["Al", 0.4067, 0.7317, 0.6249], ["N", 0.9535, 0.9751, 0.9733], ["O", 0.5955, 0.7422, 0.7804], ["O", 0.6943, 0.8077, 0.845], ["N", 0.997, 0.072, 0.9052], ["O", 0.741, 0.6745, 0.9063], ["N", 0.0101, 0.4759, 0.4991], ["O", 0.3112, 0.6808, 0.6646], ["Si", 0.2611, 0.1625, 0.8199], ["Al", 0.6416, 0.4266, 0.8132], ["Al", 0.4758, 0.9985, 0.5193], ["O", 0.9046, 0.444, 0.5878], ["Al", 0.7523, 0.4165, 0.7444], ["N", 0.0221, 0.8864, 0.4641], ["O", 0.7546, 0.4117, 0.5177], ["Al", 0.697, 0.8248, 0.9004], ["O", 0.1326, 0.1255, 0.839], ["Si", 0.0716, 0.0593, 0.951], ["Si", 0.7882, 0.4182, 0.6204], ["N", 0.1735, 0.446, 0.9464], ["N", 0.6204, 0.9461, 0.5289], ["O", 0.2976, 0.2382, 0.9291], ["O", 0.8613, 0.9626, 0.8267], ["N", 0.5278, 0.1802, 0.9301], ["O", 0.784, 0.3665, 0.7948], ["N", 0.4833, 0.9033, 0.7344], ["Si", 0.2216, 0.5494, 0.9109], ["Si", 0.1015, 0.3573, 0.5128], ["N", 0.4583, 0.6956, 0.8513], ["N", 0.778, 0.8193, 0.4776], ["O", 0.6815, 0.2841, 0.7279], ["N", 0.7879, 0.2747, 0.6352], ["N", 0.7996, 0.4948, 0.9468], ["Al", 0.693, 0.5174, 0.9043], ["Al", 0.159, 0.4045, 0.8456], ["Si", 0.9132, 0.1908, 0.6448], ["Si", 0.4626, 0.5462, 0.9465], ["Si", 0.8469, 0.8237, 0.8266], ["Al", 0.2233, 0.7255, 0.7712], ["O", 0.9415, 0.6797, 0.6084], ["O", 0.2495, 0.4369, 0.6691], ["O", 0.5666, 0.284, 0.8], ["O", 0.4755, 0.3791, 0.6694], ["Si", 0.1693, 0.301, 0.9346], ["N", 0.4576, 0.8996, 0.8258], ["Si", 0.5563, 0.7858, 0.8259], ["N", 0.2311, 0.8261, 0.5098], ["Si", 0.6375, 0.2026, 0.7657], ["Si", 0.8739, 0.366, 0.8344], ["O", 0.1282, 0.1343, 0.4489]]}, "structure_after_r2scan": {"lattice_angstrom": [[11.336, 0.0, 0.0], [0.0, 11.336, 0.0], [0.0, 0.0, 33.045]], "sites_fractional": [["Ga", 0.0509, 0.9979, 0.4293], ["Ga", 0.2093, 0.2445, 0.4306], ["Ga", 0.0083, 0.5333, 0.4486], ["Ga", 0.2473, 0.7293, 0.4213], ["Ga", 0.5187, 0.016, 0.4366], ["Ga", 0.7239, 0.1936, 0.4292], ["Ga", 0.5039, 0.5144, 0.4218], ["Ga", 0.7178, 0.7256, 0.434], ["As", 0.1069, 0.3888, 0.3878], ["As", 0.3778, 0.1363, 0.3909], ["As", 0.1385, 0.8706, 0.3792], ["As", 0.3719, 0.6178, 0.3763], ["As", 0.6295, 0.3627, 0.39], ["As", 0.8859, 0.1105, 0.3898], ["As", 0.6183, 0.8759, 0.387], ["As", 0.8743, 0.6229, 0.3928], ["Ga", 0.9959, 0.2495, 0.3454], ["Ga", 0.2612, 0.008, 0.3437], ["Ga", 0.9961, 0.7476, 0.3449], ["Ga", 0.2405, 0.4901, 0.3415], ["Ga", 0.4991, 0.2503, 0.3444], ["Ga", 0.7503, 0.9966, 0.3451], ["Ga", 0.5006, 0.7537, 0.3421], ["Ga", 0.7536, 0.496, 0.347], ["As", 0.125, 0.125, 0.3002], ["As", 0.375, 0.375, 0.3002], ["As", 0.125, 0.625, 0.3002], ["As", 0.375, 0.875, 0.3002], ["As", 0.625, 0.125, 0.3002], ["As", 0.875, 0.375, 0.3002], ["As", 0.625, 0.625, 0.3002], ["As", 0.875, 0.875, 0.3002], ["Ga", 0.0, 0.0, 0.2573], ["Ga", 0.25, 0.25, 0.2573], ["Ga", 0.0, 0.5, 0.2573], ["Ga", 0.25, 0.75, 0.2573], ["Ga", 0.5, 0.0, 0.2573], ["Ga", 0.75, 0.25, 0.2573], ["Ga", 0.5, 0.5, 0.2573], ["Ga", 0.75, 0.75, 0.2573], ["As", 0.125, 0.375, 0.2144], ["As", 0.375, 0.125, 0.2144], ["As", 0.125, 0.875, 0.2144], ["As", 0.375, 0.625, 0.2144], ["As", 0.625, 0.375, 0.2144], ["As", 0.875, 0.125, 0.2144], ["As", 0.625, 0.875, 0.2144], ["As", 0.875, 0.625, 0.2144], ["Ga", 0.0, 0.25, 0.1715], ["Ga", 0.25, 0.0, 0.1715], ["Ga", 0.0, 0.75, 0.1715], ["Ga", 0.25, 0.5, 0.1715], ["Ga", 0.5, 0.25, 0.1715], ["Ga", 0.75, 0.0, 0.1715], ["Ga", 0.5, 0.75, 0.1715], ["Ga", 0.75, 0.5, 0.1715], ["As", 0.125, 0.125, 0.1286], ["As", 0.375, 0.375, 0.1286], ["As", 0.125, 0.625, 0.1286], ["As", 0.375, 0.875, 0.1286], ["As", 0.625, 0.125, 0.1286], ["As", 0.875, 0.375, 0.1286], ["As", 0.625, 0.625, 0.1286], ["As", 0.875, 0.875, 0.1286], ["Ga", 0.0029, 0.9978, 0.088], ["Ga", 0.2563, 0.2446, 0.0853], ["Ga", 0.9926, 0.5118, 0.0859], ["Ga", 0.2526, 0.7433, 0.0879], ["Ga", 0.5027, 0.0033, 0.082], ["Ga", 0.7406, 0.2616, 0.0868], ["Ga", 0.5001, 0.4994, 0.0815], ["Ga", 0.7461, 0.7503, 0.0845], ["As", 0.1338, 0.3875, 0.0478], ["As", 0.3833, 0.1337, 0.0357], ["As", 0.1251, 0.8668, 0.0472], ["As", 0.3614, 0.6231, 0.0416], ["As", 0.6222, 0.3642, 0.0359], ["As", 0.8759, 0.1347, 0.0503], ["As", 0.6315, 0.8791, 0.0371], ["As", 0.8766, 0.6393, 0.0403], ["Ga", 0.0189, 0.2461, 0.0138], ["Ga", 0.2665, 0.9738, 0.007], ["Ga", 0.9889, 0.8041, 0.9941], ["Ga", 0.2669, 0.4605, 0.9943], ["Ga", 0.4853, 0.2635, 0.9769], ["Ga", 0.7783, 0.0171, 0.0011], ["Ga", 0.4804, 0.7578, 0.9997], ["Ga", 0.7621, 0.4921, 0.0002], ["N", 0.2164, 0.7637, 0.8232], ["N", 0.433, 0.7376, 0.5082], ["Si", 0.2466, 0.4733, 0.5711], ["Al", 0.638, 0.1715, 0.6458], ["O", 0.8892, 0.8659, 0.597], ["N", 0.4208, 0.4164, 0.977], ["Si", 0.3397, 0.7907, 0.8497], ["O", 0.32, 0.7506, 0.5848], ["O", 0.6752, 0.0778, 0.8718], ["Al", 0.4227, 0.9772, 0.783], ["O", 0.15, 0.5353, 0.604], ["O", 0.105, 0.6069, 0.8894], ["N", 0.7497, 0.0686, 0.9482], ["O", 0.9797, 0.8582, 0.7399], ["N", 0.8814, 0.4661, 0.7368], ["N", 0.5515, 0.6578, 0.6188], ["O", 0.3608, 0.0128, 0.9059], ["Al", 0.6721, 0.7884, 0.5204], ["N", 0.9696, 0.7644, 0.5276], ["O", 0.9963, 0.2501, 0.6699], ["Al", 0.4122, 0.3052, 0.8208], ["Al", 0.9419, 0.1112, 0.5495], ["Si", 0.6328, 0.606, 0.5799], ["N", 0.3624, 0.4138, 0.7434], ["N", 0.2899, 0.0657, 0.7793], ["Al", 0.4844, 0.3706, 0.6174], ["O", 0.6174, 0.4822, 0.7629], ["N", 0.9814, 0.2475, 0.5263], ["Si", 0.305, 0.9074, 0.9312], ["N", 0.9937, 0.4204, 0.8262], ["N", 0.0856, 0.191, 0.967], ["O", 0.5865, 0.6943, 0.7037], ["Si", 0.7324, 0.9502, 0.681], ["N", 0.0309, 0.5076, 0.6691], ["Si", 0.4257, 0.5287, 0.8629], ["Si", 0.6015, 0.7978, 0.7388], ["Si", 0.3446, 0.3547, 0.6962], ["N", 0.5647, 0.5573, 0.5355], ["N", 0.6501, 0.0917, 0.4647], ["N", 0.5338, 0.2213, 0.6095], ["Al", 0.4604, 0.5253, 0.7664], ["Al", 0.8808, 0.7606, 0.6503], ["N", 0.2384, 0.2992, 0.806], ["Si", 0.7037, 0.0411, 0.5127], ["O", 0.1993, 0.7942, 0.7232], ["Si", 0.8956, 0.8745, 0.4954], ["N", 0.8897, 0.2054, 0.849], ["Si", 0.8972, 0.5393, 0.6936], ["Si", 0.9501, 0.9626, 0.6292], ["O", 0.7385, 0.4255, 0.8591], ["N", 0.6126, 0.0425, 0.6781], ["N", 0.9705, 0.0935, 0.604], ["Si", 0.6219, 0.4187, 0.5407], ["O", 0.3648, 0.4477, 0.5969], ["Al", 0.9947, 0.5176, 0.614], ["N", 0.2357, 0.2516, 0.7148], ["Si", 0.3414, 0.8255, 0.4747], ["N", 0.873, 0.6846, 0.6994], ["N", 0.7308, 0.8756, 0.7292], ["O", 0.0873, 0.6159, 0.7865], ["O", 0.8293, 0.7372, 0.7831], ["O", 0.3751, 0.8685, 0.9744], ["O", 0.9361, 0.7296, 0.85], ["Si", 0.0896, 0.7665, 0.4924], ["O", 0.5235, 0.3176, 0.5365], ["N", 0.2601, 0.5708, 0.5338], ["N", 0.6523, 0.4479, 0.5938], ["O", 0.297, 0.8071, 0.8972], ["Si", 0.0174, 0.157, 0.8694], ["N", 0.8509, 0.0317, 0.6637], ["N", 0.8539, 0.0077, 0.5176], ["Al", 0.2494, 0.0921, 0.7248], ["O", 0.8018, 0.488, 0.6575], ["O", 0.7259, 0.1061, 0.7872], ["N", 0.404, 0.9589, 0.4721], ["N", 0.4054, 0.5092, 0.4679], ["O", 0.826, 0.8683, 0.9088], ["Al", 0.8864, 0.3809, 0.5298], ["O", 0.5352, 0.6414, 0.9661], ["Al", 0.7836, 0.0806, 0.8344], ["Al", 0.3612, 0.7599, 0.7075], ["O", 0.9756, 0.7002, 0.9542], ["Si", 0.3062, 0.7119, 0.5387], ["Si", 0.3889, 0.1511, 0.9028], ["O", 0.1974, 0.3554, 0.4775], ["O", 0.4547, 0.8122, 0.6605], ["O", 0.3589, 0.6556, 0.7519], ["N", 0.0197, 0.8576, 0.6585], ["Si", 0.2348, 0.3428, 0.7572], ["Si", 0.6268, 0.058, 0.9174], ["Si", 0.8555, 0.7853, 0.7376], ["Si", 0.4942, 0.0166, 0.7076], ["N", 0.3677, 0.1811, 0.853], ["N", 0.5212, 0.4944, 0.9025], ["N", 0.137, 0.6405, 0.4598], ["Al", 0.0833, 0.6827, 0.842], ["N", 0.7418, 0.6984, 0.5614], ["Si", 0.5422, 0.1901, 0.5602], ["O", 0.1294, 0.0138, 0.7084], ["Si", 0.4984, 0.6072, 0.4912], ["Si", 0.0811, 0.8831, 0.7057], ["N", 0.4732, 0.4582, 0.8208], ["N", 0.7203, 0.8272, 0.65], ["Si", 0.8665, 0.989, 0.9289], ["N", 0.1854, 0.9633, 0.9558], ["Al", 0.186, 0.5566, 0.657], ["O", 0.3693, 0.0592, 0.6928], ["Al", 0.0002, 0.4869, 0.7748], ["Al", 0.0957, 0.3497, 0.6909], ["Al", 0.2521, 0.5144, 0.4817], ["O", 0.4379, 0.1047, 0.5456], ["O", 0.588, 0.9148, 0.9192], ["O", 0.0983, 0.2782, 0.888], ["O", 0.174, 0.3602, 0.5543], ["Al", 0.8664, 0.6255, 0.9315], ["O", 0.5217, 0.0878, 0.7529], ["Si", 0.595, 0.7502, 0.6565], ["N", 0.2794, 0.475, 0.8689], ["N", 0.5968, 0.628, 0.4516], ["O", 0.3212, 0.5967, 0.9374], ["Si", 0.8851, 0.743, 0.5693], ["O", 0.1087, 0.4076, 0.7447], ["O", 0.6772, 0.1484, 0.546], ["Al", 0.3967, 0.706, 0.6256], ["N", 0.9439, 0.9624, 0.9752], ["O", 0.586, 0.7249, 0.781], ["O", 0.6844, 0.7929, 0.8452], ["N", 0.9878, 0.0577, 0.9069], ["O", 0.7313, 0.6601, 0.9059], ["N", 0.9973, 0.4612, 0.5], ["O", 0.3007, 0.6569, 0.6656], ["Si", 0.2507, 0.1444, 0.8204], ["Al", 0.6314, 0.4079, 0.8134], ["Al", 0.4675, 0.977, 0.5214], ["O", 0.8928, 0.422, 0.5879], ["Al", 0.7411, 0.3967, 0.7447], ["N", 0.0174, 0.877, 0.4658], ["O", 0.7407, 0.3895, 0.5168], ["Al", 0.6874, 0.8107, 0.9006], ["O", 0.1233, 0.1072, 0.8402], ["Si", 0.0628, 0.0447, 0.9523], ["Si", 0.7765, 0.3959, 0.6202], ["N", 0.1655, 0.4305, 0.9469], ["N", 0.6141, 0.9306, 0.5296], ["O", 0.2922, 0.2261, 0.9301], ["O", 0.854, 0.9437, 0.8277], ["N", 0.5195, 0.1656, 0.93], ["O", 0.7737, 0.3476, 0.7954], ["N", 0.4717, 0.8826, 0.7345], ["Si", 0.2114, 0.5341, 0.9112], ["Si", 0.0903, 0.3435, 0.5132], ["N", 0.4488, 0.6781, 0.8516], ["N", 0.7722, 0.8079, 0.4782], ["O", 0.671, 0.264, 0.7288], ["N", 0.7767, 0.2525, 0.635], ["N", 0.7967, 0.484, 0.9464], ["Al", 0.6852, 0.503, 0.9047], ["Al", 0.1489, 0.3877, 0.8458], ["Si", 0.9024, 0.1698, 0.6452], ["Si", 0.4549, 0.5349, 0.9468], ["Si", 0.837, 0.8052, 0.8267], ["Al", 0.2127, 0.7066, 0.7718], ["O", 0.9286, 0.6579, 0.6082], ["O", 0.2366, 0.4166, 0.6693], ["O", 0.5568, 0.2639, 0.8004], ["O", 0.4623, 0.361, 0.67], ["Si", 0.1619, 0.2856, 0.9351], ["N", 0.4473, 0.8828, 0.8263], ["Si", 0.5458, 0.7689, 0.8261], ["N", 0.2241, 0.8111, 0.5109], ["Si", 0.6276, 0.1819, 0.7663], ["Si", 0.8634, 0.3487, 0.8351], ["O", 0.1265, 0.124, 0.45]]}, "definitions": "The barrier for holes is the channel's valence edge less the insulator's, and that for electrons is the insulator's conduction edge less the channel's. By our own rule, the glass's valence edge passes over one filled level for every 20 anions, which in oxides usually puts it 0.2 to 0.7 eV under the highest, and with nitrogen can put it further. Its conduction edge passes over up to as many empty levels that are spread over fewer than ten atoms.", "run_times": ["r²SCAN and HSE06 on the channel's crystal in our DFT code (8 atoms): 46 s on 16 vCPUs (Intel Xeon).", "melt, quench and vibrations of the glass with PET-MAD, 6 runs (122 atoms): 2,355 to 3,455 s each on 4 vCPUs (AMD EPYC).", "r²SCAN relaxation of the glass in our DFT code, 6 runs (122 atoms): 114 to 512 s each on 16 vCPUs (AMD EPYC, Intel Xeon).", "levels of the glass in our DFT code, once with HSE06 and twice with dielectric-dependent PBE0, 6 runs (122 atoms): 150 to 488 s each on 16 vCPUs (AMD EPYC, Intel Xeon).", "melt and quench of the insulator on the channel with PET-MAD, 10 runs (261 atoms): 711 to 1,678 s each on 16 vCPUs (AMD EPYC, Intel Xeon).", "r²SCAN relaxation of the stack in our DFT code, 10 runs (261 atoms): 189 to 531 s each on 16 vCPUs (AMD EPYC, Intel Xeon)."]}